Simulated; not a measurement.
{"formula": "Cd3ZnO4", "space_group": "Pmn2_1", "property": "electronic permittivity and Born charges", "method": {"name": "HSE06 perturbation theory, with the ions held, on the structure from r²SCAN", "program": "dft", "known_error": "In our tests of HSE06 on 19 crystals without moments, the electronic permittivity was typically 2% from the measured one, and at worst 35% too low."}, "notes": ["The indices and the reflectance, at normal incidence, hold well below the gap and above the vibrations, and the polarisability is by Clausius and Mossotti's relation. A single permittivity is a mean over directions, and the single index and the reflectance follow from the mean electronic permittivity. The principal indices are listed lowest first, and the birefringence is their spread.", "Tensors have x along a and y in the plane of a and b, and a Born tensor is that of the atom at its site's listed position, with a row for each direction of the field. An element's sites are numbered in the structure's order.", "The structure's stability wasn't tested in HSE06.", "The remaining notes are on the crystal's structure and ground state.", "The gap of an oxide of Zn, Cd, In or tetravalent Sn in r²SCAN is often half the real one."], "caution": "Some of these results are doubtful; see the notes after them.", "values": {"electronic_permittivity": 4.47, "refractive_index": 2.12, "principal_refractive_indices": [2.114, 2.114, 2.117], "birefringence": 0.003, "reflectance_below_the_gap": 0.128, "electronic_polarisability_Å3_per_formula_unit": 15.4, "electronic_permittivity_tensor": [[4.47, 0, 0], [0, 4.48, 0], [0, 0, 4.47]], "born_charges_e": [{"site": "Cd1", "mean": 2.29, "tensor": [[2.32, 0, 0], [0, 2.26, -0.06], [0, 0.04, 2.29]]}, {"site": "Cd2", "mean": 2.27, "tensor": [[2.24, 0.05, 0.06], [-0.06, 2.28, -0.03], [-0.04, 0.02, 2.29]]}, {"site": "Zn", "mean": 2.17, "tensor": [[2.21, 0, 0], [0, 2.19, 0.01], [0, 0, 2.11]]}, {"site": "O1", "mean": -2.26, "tensor": [[-2.21, 0, 0], [0, -2.31, -0.03], [0, -0.03, -2.25]]}, {"site": "O2", "mean": -2.23, "tensor": [[-2.24, 0, 0], [0, -2.2, 0.01], [0, 0.01, -2.26]]}, {"site": "O3", "mean": -2.25, "tensor": [[-2.28, 0.03, -0.03], [0.03, -2.25, 0.02], [-0.04, 0.01, -2.24]]}]}, "structure": {"cell": {"a": 7.052, "b": 6.117, "c": 5.57}, "sites": [["Cd", "2a", 0, 0.1581, 0], ["Cd", "4b", 0.2477, 0.3307, 0.498], ["Zn", "2a", 0, 0.8292, 0.4963], ["O", "2a", 0, 0.1361, 0.6028], ["O", "2a", 0, 0.8259, 0.1433], ["O", "4b", 0.233, 0.6771, 0.6003]], "relaxed_in": "r²SCAN", "starting_structure": "a calculated one from the Alexandria database"}, "ground_state": {"method": "r²SCAN", "program": "dft", "energy_above_hull_meV_per_atom": 62, "magnetic_order": "none"}, "notes_on_the_results": {"notes": ["Those differ slightly, which adds to the error of any difference between the runs, and can by itself fail a check.", "The field's first k-mesh was too coarse, so HSE06's response is from a finer one.", "Where the gap without exact exchange is narrow or closed, as it is here, HSE06's electronic permittivity can be far off."]}, "run_times": {"this_property": ["HSE06 single point (16 atoms, 36 k-points): 38 s on 16 vCPUs (AMD EPYC).", "HSE06 DFPT permittivity and Born charges with their ground state (16 atoms, 36 k-points): 16 min on 32 vCPUs (AMD EPYC).", "HSE06 DFPT permittivity and Born charges with their ground state (16 atoms, 180 k-points, further k-points of its own for the field's response): 13 min on 32 vCPUs (AMD EPYC).", "Together these used 16 vCPU-hours."]}}